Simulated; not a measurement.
{"formula": "V3BO6", "space_group": "Pnma", "property": "band gap", "method": {"name": "HSE06, without phonons or spin–orbit coupling", "program": "dft", "known_error": "In our tests on seven magnetic oxides of Ti or V, HSE06's gap was 0.9 to 2.2 eV wider than the measured one."}, "notes": ["HSE06's band edges were sought on its k-mesh, at points where the ground state's bands lie at or near their edges, and where its own levels pointed to a narrower gap. So a place that symmetry doesn't fix is usually taken from those bands, and is only rough.", "HSE06 can hold up moments and open a false gap in a compound that is really a metal, as many with one d electron or a mixed valence are.", "Coordinates of k are in the reciprocal axes of the conventional cell.", "The remaining notes are on the crystal's structure and ground state.", "r²SCAN+U can choose the wrong magnetic order, or give one to a crystal that really has none."], "values": {"band_gap_eV": 2.14, "gap_type": "direct", "valence_top_at": "near k = (0, 0, 0.33)", "conduction_bottom_at": "near k = (0, 0, 0.33)", "least_direct_gap_eV": 2.14, "sizes_of_the_largest_moments_within_atomic_spheres_μB": {"V": 1.5}}, "structure": {"cell": {"a": 10.179, "b": 8.575, "c": 4.427}, "sites": [["V", "4c", 0.0913, 0.25, 0.0347], ["V", "8d", 0.1295, 0.5693, 0.526], ["B", "4c", 0.2786, 0.25, 0.5952], ["O", "4c", 0.2752, 0.25, 0.273], ["O", "4c", 0.4128, 0.25, 0.7316], ["O", "8d", 0.0311, 0.0828, 0.2696], ["O", "8d", 0.2126, 0.1104, 0.7384]], "relaxed_in": "r²SCAN+U (U = 1 eV on V)", "starting_structure": "a calculated one from the Materials Project"}, "ground_state": {"method": "r²SCAN+U", "program": "dft", "energy_above_hull_meV_per_atom": 0, "band_gap_eV": 0.64, "magnetic_order": "ferromagnetic"}, "notes_on_the_results": {"notes": ["Both edges belong to the majority spin.", "The remaining notes are on the crystal's structure and ground state.", "The gap depends on the magnetic order: on the k-points of the final runs in r²SCAN+U, an order with opposed spins at +2.4 meV per V has a gap about 0.4 eV wider than the given order's."]}, "run_times": {"this_property": ["HSE06 single point with band energies (40 atoms, 30 k-points, bands at 9 k-points, spin-polarised): 1.7 min on 32 vCPUs (AMD EPYC)."]}}